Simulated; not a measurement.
{"material": "Al", "space_group": "Fm-3m (225)", "method": "Plane-wave PAW DFT in our DFT code, on a perfect, fully ordered crystal, which may really be disordered, or stable only at another pressure or temperature. The main method, r²SCAN, relaxed it at 0 K within its space group, and searched its primitive cell for a lower electronic or magnetic state. Its Fermi surface is in r²SCAN, PBEsol, LAK (the meta-GGA of Lebeda, Aschebrock and Kümmel) and HSE06, all from that structure and any moments, with no further search. Spin–orbit coupling is left out unless it's named. The interpolated bands were cut into sheets at a row of energies, for a thermal mean at 295 K, and Chambers's formula was summed over the electrons' semiclassical orbits on them, without magnetic breakdown. Except in any section on phonons, the scattering isn't calculated. Every state is assumed to have either the same mean free path λ or the same relaxation time, whose size then cancels from the weak-field Hall coefficient.", "definitions": "The Hall tensor R is that of E = (R B) × J, and is negative for electrons. Its mean is a third of its trace. The Hall density is 1/|eR|, from that mean, and counts the carriers only for a single round pocket. ρλ is the resistivity times an equal path, and its mean is that of the mean conductivity. The Hall mobility is the size of the mean R over the mean resistivity, so in an anisotropic metal it mixes directions. It's left out where the anisotropy is extreme, or puts it above the mobility for every choice of axes. The ballistic conductance is per area of the named plane. x lies along a, y in the plane of a and b, and z at right angles to both.", "tests": "Our tests, as shares of a Hall tensor's largest component (or of 0.5e-10 m³/C, if that is more), for assumed scattering: in the main method, finer meshes and sheets moved about 4,000 metals' tensors at 0 K by a median 0.3%, about one in 100 by over 10%, and the worst by 56%. Our own sum over the triangles stands in for the orbits where the usual sheets failed, where ρλ differs over tenfold between directions, or where the tensors at 0 and 295 K lie very far apart. In PBEsol, VASP with BoltzTraP2 repeated 131 cells of up to 8 atoms within a median 2.5% for equal paths and 5% for equal times, though a tenth were over about 20% off, and the worst 73%. The finer settings moved the mean transverse magnetoresistance at 100 T nm by a median 0.3% of itself and up to 20%, where it's over 0.001%. HSE06's k-mesh is twice as coarse as the others', and neither it nor the phonons' meshes were tested.", "lab_check": "Our Hall coefficients missed their lab check, which was fixed beforehand for equal paths. In 16 nonmagnetic elements at room temperature, the main method's differed from the measured ones by a median 59%, and had the wrong sign in 5 of the 14 that aren't near zero. For equal times they differed by 41%, with one of those signs wrong and another value near zero, and with the phonons' own scattering by 24% (in 15), with none wrong. Most of the measurements were taken at second hand, and one doubtful one was left out.", "series": ["Wiring metals, liners' compounds and the leading candidates: Hall coefficients", "Elemental metals: Hall coefficients"], "with_the_phonons'_scattering": {"method": "The linearised Boltzmann equation was solved at 295 K, at each functional's own 0 K lattice and without spin–orbit coupling, with harmonic phonons and their couplings from density-functional perturbation theory. It leaves out thermal expansion, anharmonicity, defects and all other scattering. The mean free path is ρλ over the resistivity, averaged over three axes.", "by_method": {"r²SCAN": {"Hall_coefficient_1e-10_m3_C": -0.113, "resistivity_uohm_cm": 2.15, "mean_free_path_nm": 24.7, "Hall_mobility_cm2_V_s": 5.3, "cell_lengths_A": [3.995, 3.995, 3.995]}, "PBEsol": {"Hall_coefficient_1e-10_m3_C": -0.274, "resistivity_uohm_cm": 2.35, "mean_free_path_nm": 21.4, "Hall_mobility_cm2_V_s": 12.0, "cell_lengths_A": [4.015, 4.015, 4.015]}, "RPBE": {"Hall_coefficient_1e-10_m3_C": -0.323, "resistivity_uohm_cm": 2.55, "mean_free_path_nm": 20.0, "Hall_mobility_cm2_V_s": 13.0, "cell_lengths_A": [4.066, 4.066, 4.066]}}, "the_resistivity's_lab_check": "This method passed its lab check on elemental metals. At room temperature the main method differed from the measured phonon-limited resistivities of 7 nonmagnetic cubic metals by 8% on average (6 too low), and gave no value for one hexagonal one. In the one magnet, whose scattering by spins it leaves out, it was 55% too low. It differed from less certain values for Ru by 13% on average (all too low)."}, "Hall_coefficient_at_295_K_for_assumed_scattering_1e-10_m3_C": {"r²SCAN": {"equal_mean_free_paths": -0.438, "equal_relaxation_times": 0.01}, "PBEsol": {"equal_mean_free_paths": -0.409, "equal_relaxation_times": -0.12}, "LAK": {"equal_mean_free_paths": -0.405, "equal_relaxation_times": 0.051}, "HSE06": {"equal_mean_free_paths": -0.413, "equal_relaxation_times": -0.052}}, "its_mean_for_equal_paths": {"sign": "All 4 methods with a value have it negative, though they share that assumption.", "range_across_methods_1e-10_m3_C": 0.033, "as_percent_of_their_mean_size": 7.9, "equal_times_give_the_opposite_sign_in": ["LAK"]}, "from_that_mean": {"r²SCAN": {"sign": "as of electrons", "Hall_density_1e22_per_cm3": 14.3, "Hall_density_per_atom": 2.27, "Hall_mobility_for_each_nm_of_path_cm2_V_s": 0.823}, "PBEsol": {"sign": "as of electrons", "Hall_density_1e22_per_cm3": 15.2, "Hall_density_per_atom": 2.43, "Hall_mobility_for_each_nm_of_path_cm2_V_s": 0.814}, "HSE06": {"sign": "as of electrons", "Hall_density_1e22_per_cm3": 15.1, "Hall_density_per_atom": 2.41, "Hall_mobility_for_each_nm_of_path_cm2_V_s": 0.794}}, "by_band_in_r²SCAN_for_equal_paths": {"about": "The bands near the Fermi level, upwards in energy, but for those with next to no part. Two that a screw axis sticks together on a face of the zone count as one.", "bands": [{"percent_of_the_conductivity": 87.5, "part_of_the_mean_Hall_coefficient_1e-10_m3_C": 0.599}, {"percent_of_the_conductivity": 12.5, "part_of_the_mean_Hall_coefficient_1e-10_m3_C": -1.04}]}, "magnetoresistance": {"about": "The rise of the resistivity in a field, in % and to no finer than 0.001, for equal paths. It depends only on the field times the path. A mean is over fields and currents along x, y and z. These values have no lab check.", "transverse_mean": {"r²SCAN": {"100 T nm": 0.89, "1000 T nm": 20.0}, "PBEsol": {"100 T nm": 0.88, "1000 T nm": 22.0}, "LAK": {"100 T nm": 0.87, "1000 T nm": 20.0}, "HSE06": {"100 T nm": 0.89, "1000 T nm": 21.0}}, "longitudinal_mean": {"r²SCAN": {"100 T nm": 0.44, "1000 T nm": 8.3}, "PBEsol": {"100 T nm": 0.5, "1000 T nm": 9.7}, "LAK": {"100 T nm": 0.41, "1000 T nm": 7.6}, "HSE06": {"100 T nm": 0.49, "1000 T nm": 9.2}}}, "Fermi_surface": {"r²SCAN": {"rho_lambda_1e-16_ohm_m2": 5.32, "mean_speed_1e5_m_s": 16.6, "ballistic_conductance_1e15_S_m2": {"(001)": 1.47, "(110)": 1.37, "(111)": 1.4}}, "PBEsol": {"rho_lambda_1e-16_ohm_m2": 5.03, "mean_speed_1e5_m_s": 15.9, "ballistic_conductance_1e15_S_m2": {"(001)": 1.54, "(110)": 1.45, "(111)": 1.47}}, "LAK": {"rho_lambda_1e-16_ohm_m2": 5.43, "mean_speed_1e5_m_s": 16.9, "ballistic_conductance_1e15_S_m2": {"(001)": 1.44, "(110)": 1.34, "(111)": 1.37}}, "HSE06": {"rho_lambda_1e-16_ohm_m2": 5.21, "mean_speed_1e5_m_s": 17.9, "ballistic_conductance_1e15_S_m2": {"(001)": 1.49, "(110)": 1.4, "(111)": 1.43}}}, "at_0_K": {"Hall_coefficient_1e-10_m3_C": {"r²SCAN": {"equal_mean_free_paths": -0.535, "equal_relaxation_times": 0.008}}, "largest_change_of_a_component_with_finer_meshes_and_sheets_in_r²SCAN": {"equal_mean_free_paths": {"1e-10_m3_C": 0.001, "percent_of_the_largest_component": 0.2}, "equal_relaxation_times": {"1e-10_m3_C": 0.0, "percent_of_the_largest_component": 1.3}}}, "copper_calculated_likewise": {"Hall_coefficient_at_295_K_1e-10_m3_C": {"with_the_phonons'_scattering": {"r²SCAN": -0.399, "PBEsol": -0.389, "RPBE": -0.477}, "equal_mean_free_paths": {"r²SCAN": -0.357, "PBEsol": -0.358, "LAK": -0.35, "HSE06": -0.375}, "equal_relaxation_times": {"r²SCAN": -0.452, "PBEsol": -0.453, "LAK": -0.444, "HSE06": -0.472}}, "transverse_magnetoresistance_at_100_T_nm_percent": {"r²SCAN": 0.027, "PBEsol": 0.027, "LAK": 0.027, "HSE06": 0.028}}, "structure_in_r²SCAN": {"conventional_cell": {"lengths_A": [3.9947, 3.9947, 3.9947], "angles_deg": [90.0, 90.0, 90.0]}, "primitive_vectors_A": [[0.0, 1.9973, 1.9973], [1.9973, 0.0, 1.9973], [1.9973, 1.9973, 0.0]], "fractional_sites": [["Al", 0.0, 0.0, 0.0]]}, "run_times": ["r²SCAN relaxation of the crystal, with a search for lower electronic states, in our DFT code (1 atoms): 12 s on 16 vCPUs (AMD EPYC).", "r²SCAN Fermi sheets at 295 K, with their orbits in a magnetic field, in our DFT code (1 atoms): 286 s on 16 vCPUs (AMD EPYC).", "r²SCAN Fermi sheets at 0 K, with their orbits in a magnetic field, in our DFT code, 2 runs (1 atoms): 50 to 110 s each on 16 vCPUs (Intel Xeon).", "PBEsol Fermi sheets at 295 K, with their orbits in a magnetic field, in our DFT code (1 atoms): 684 s on 16 vCPUs (Intel Xeon).", "LAK Fermi sheets at 295 K, with their orbits in a magnetic field, in our DFT code (1 atoms): 687 s on 16 vCPUs (Intel Xeon).", "HSE06 Fermi sheets at 295 K, with their orbits in a magnetic field, in our DFT code (1 atoms): 496 s on 16 vCPUs (Intel Xeon).", "r²SCAN phonons and their Hall coefficient, in our DFT code (1 atoms): 337 s on 32 vCPUs (Intel Xeon).", "PBEsol relaxation of the crystal, with a search for lower electronic states, in our DFT code (1 atoms): 6 s on 32 vCPUs (AMD EPYC).", "PBEsol phonons and their Hall coefficient, in our DFT code (1 atoms): 55 s on 32 vCPUs (AMD EPYC).", "RPBE relaxation of the crystal, with a search for lower electronic states, in our DFT code (1 atoms): 7 s on 32 vCPUs (AMD EPYC).", "RPBE phonons and their Hall coefficient, in our DFT code (1 atoms): 65 s on 32 vCPUs (Intel Xeon)."]}